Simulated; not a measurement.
{"title": "On bare rutile TiO₂(110), one Ti atom takes 2 acnac", "sort": "removal by an acid", "process": "A model of a step in thermal atomic layer etching. Materials and reagents are varied systematically, so this pair needn't be a known or workable etch.", "surface": "bare rutile TiO₂(110). The reacting atom is one of the top Ti atoms, chosen for its low coordination. It starts with 5 O as neighbours.", "notation": "Each energy is that of its equation's right side less the left, so it's negative where energy is released. What isn't in square brackets is a gas. acnac is 4-iminopent-2-en-2-olate.", "series": [{"series": "On oxides, a metal atom takes 2 acnac", "what_changes": "the surface", "here": "bare rutile TiO₂(110)"}, {"series": "On the (110) face of a rutile dioxide, a metal atom takes 2 acnac", "what_changes": "the compound", "here": "TiO₂"}, {"series": "On bare rutile TiO₂(110), one Ti atom takes 2 of an anionic ligand", "what_changes": "the ligand", "here": "acnac"}, {"series": "On bare rutile TiO₂(110), one Ti atom takes one acnac after another", "what_changes": "their number", "here": 2}], "method": {"slab": "The slab was cut from the bulk crystal, with 3 trilayers, of which the lowest is held. Its back has split water, which stands in for the crystal below. For this record DFT relaxed all but the 54 held atoms of the slab's 126 (Ti₃₆H₁₂O₇₈), in a periodic cell of 10.97 by 10.97 Å at 72° (1.15 nm²) that is 30 Å high.", "dft": "Plane-wave PAW DFT in our DFT code, with a cutoff of 570 eV (around which the plane waves fade out), the Γ point alone, Gaussian smearing of 0.02 eV and a dipole correction. Each gas is one molecule in a box, at the same cutoff. Structures were converged on r²SCAN+rVV10's own forces, to 0.03 eV/Å unless a doubt says otherwise, by our optimiser, in which a learned potential only chooses the next point. Each energy is then a single point with a search for lower electronic states, magnetic ones included. The values in HSE06-D3(BJ), rev-vdW-DF2, RPBE and ωB97M-V are such single points on r²SCAN+rVV10's structures, and not those methods' own minima or saddles. RPBE has no dispersion term, so can put a state that dispersion binds, as it does a large adsorbed molecule, far too high.", "search": "Each changed surface was searched with the potential PET-MAD-S 1.6, learned from r²SCAN without spin, with D3(BJ) added, in 432 to 528 relaxations from random starts, short hot dynamics, ligands placed anew, hops of anions and hops of protons. Only forms in which every ligand is whole and bonded to the reacting atom, and no other metal atom has moved by over 1.6 Å, were counted. Those counts include a deeper search, from new starts and with more moves of anions, for the surface with 1 acnac on its Ti atom and 1 H on its O atoms and the surface with 2 acnac on its Ti atom and 2 H on its O atoms. Molecules' shapes and spins were searched with the learned potential OrbMol-v2. DFT relaxed the lowest one or few of each, and its own lowest is given. A lower form may exist."}, "known_errors": ["This sort missed our check against whether acetylacetone etches oxide powders continuously, a little or not at all, which tests only an order. Over 9 cases, the energy of an atom's whole removal from one flat face in r²SCAN+rVV10 put 7 of 20 like pairs (35%) in the measured order, where the mark was 75% and chance gives 50%. So these energies alone don't tell which oxides an acid etches. No other acid was tested. Split afterwards, 4 of 6 pairs of one valence were right, but only 3 of the other 14. The likely reason is that these energies lack the entropy of the gas that is used up, and so favour a metal that takes more ligands.", "A search with twice the effort and another seed led DFT to a form of one of the changed surfaces over 0.1 eV lower in 11 of 46 repeated cases (by up to 1.33 eV). Those repeats were made without any deeper search. On halides, slabs with 1.5 to 2.1 times the atoms changed 12 cases' energies by 0.076 eV on average (2.1% of their mean size), and by at most 0.22. VASP, on the same structures and where it found the same total moments, changed 26 cases' energies by 0.035 eV on average (1.3% of their mean size), and by at most 0.18. A finer k-mesh changed 24 cases' energies by 0.007 eV on average (0.2% of their mean size), and by at most 0.08.", "With two or more ligands on the atom, one search alone can miss a far lower form. ", "Molecules and crystals passed our check of the changes between like cases, against measured or tabulated enthalpies, which include the vibrations that these energies lack. r²SCAN+rVV10's mean errors, with their shares of the enthalpies' mean size, were 0.17 eV (5%) for 19 sublimations of halides, 0.10 eV (9%) for 13 gaseous dimers and adducts, 0.31 eV (33%) for 9 gas reactions that each exchange two to four F for Cl (half of it from InF₃ alone) and 0.33 eV (35%) for 4 reactions that form gaseous acetylacetonates. In the first two groups its values mostly lie above the enthalpies. On r²SCAN+rVV10's structures the four shares were 4, 8, 50 and 52% in HSE06-D3(BJ); 11, 10, 39 and 46% in rev-vdW-DF2; 43, 42, 41 and 53% in RPBE; 4, 5, 35 and 24% in ωB97M-V.", "Energies are electronic ones, extrapolated to no smearing, with no zero-point, thermal or entropy terms and no spin–orbit coupling. They hold for this slab and coverage, and the slab's size wasn't varied for this case.", "These are differences between minima. No barrier was calculated, nor any decomposition of the ligands, and each gas is the one written molecule, though some would condense or form larger ones."], "doubts": ["Some of these results are doubtful; see the notes after them."], "values": [{"quantity": "energy to take up the last ligand from its acid", "definition": "[the surface with 1 acnac on its Ti atom and 1 H on its O atoms] + Hacnac → [the surface with 2 acnac on its Ti atom and 2 H on its O atoms]", "eV": {"r²SCAN+rVV10": -0.47, "HSE06-D3(BJ)": -0.47, "rev-vdW-DF2": -0.44, "RPBE": 0.47, "ωB97M-V": -0.5}, "agreement": "The 4 methods with dispersion agree on the sign, and span 0.06 eV, or 13% of r²SCAN+rVV10's value. RPBE, without dispersion, has the opposite sign to r²SCAN+rVV10."}], "notes": ["In the search for the surface with 1 acnac on its Ti atom and 1 H on its O atoms, the learned potential met a form 0.19 eV below its own lowest, in which a proton went back to a ligand or to a metal atom, and which DFT didn't calculate. That form was passed over, so the state may be metastable.", "In the search for the surface with 2 acnac on its Ti atom and 2 H on its O atoms, the learned potential met a form 1.43 eV below its own lowest, in which a ligand was no longer bonded to the reacting atom, and which DFT didn't calculate. That form was passed over, so the state may be metastable.", "With 2 acnac, the Ti atom has moved 4.7 Å from its site, and is already partly removed."], "states": {"about": "All of these are r²SCAN+rVV10's, unless a key names another method. An atom's number is its place in the cell, and a bonded neighbour is any atom within about 1.3 times the sum of the covalent radii. A slab's gap and edges are those of the whole thin slab at its k-points, surface states and underside included, so they aren't the material's own. The dipole is the whole cell's, and is positive where its positive end is on top. Numbers differ from state to state. Positions are those of the reacting atom, its ligands and their bonded neighbours, or of the atoms around a vacancy, with the vacuum along +z.", "each": [{"state": "the starting surface", "formula": "Ti₃₆H₁₂O₇₈", "bonded_neighbours_Å": {"Ti98": "O86 1.79, O110 1.94, O109 1.94, O119 1.94, O118 1.94"}, "bonds_that_tie_it_to_the_surface_Å": {"Ti98": [1.79, 1.94, 1.94, 1.94, 1.94]}, "bader_charges_e": {"Ti98": 2.33}, "gap_eV": {"r²SCAN+rVV10": 2.27, "HSE06-D3(BJ)": 3.43}, "band_edges_from_the_vacuum_eV": {"r²SCAN+rVV10": {"highest_filled": -7.53, "lowest_empty": -5.26}, "HSE06-D3(BJ)": {"highest_filled": -8.27, "lowest_empty": -4.84}}, "dipole_e_Å": -0.52, "positions_Å": "O86 2.40 1.74 12.84; Ti98 2.40 1.73 14.64; O109 0.49 1.84 14.97; O110 2.87 3.58 14.97; O118 1.93 -0.13 14.95; O119 4.31 1.62 14.95"}, {"state": "the surface with 1 acnac on its Ti atom and 1 H on its O atoms", "formula": "Ti₃₆C₅H₂₁NO₇₉", "other_starts_relaxed_by_dft_lie_higher_by_eV": [0.0, 0.07, 0.16], "bonded_neighbours_Å": {"Ti98": "O118 1.92, O127 1.92, O109 1.94, O119 1.96, O110 2.00, O86 2.02", "H142": "O125 0.97"}, "bonds_that_tie_it_to_the_surface_Å": {"Ti98": [1.92, 1.94, 1.96, 2.0, 2.02]}, "ligands'_bonds_to_metal_atoms_Å": ["acnac: O127–Ti98 1.92, N133–Ti99 2.12"], "rise_from_its_starting_place_Å": 0.25, "bader_charges_e": {"Ti98": 2.38, "O127": -1.23, "N133": -1.27, "sum over the ligands": -0.48}, "gap_eV": {"r²SCAN+rVV10": 1.81, "HSE06-D3(BJ)": 2.65}, "dipole_e_Å": 0.27}, {"state": "the surface with 2 acnac on its Ti atom and 2 H on its O atoms", "formula": "Ti₃₆C₁₀H₃₀N₂O₈₀", "other_starts_relaxed_by_dft_lie_higher_by_eV": [0.12, 0.36, 0.39, 0.41, 0.5, 0.62], "bonded_neighbours_Å": {"Ti98": "O121 1.90, O122 1.94, O144 1.95, O129 1.95, N150 2.08, N135 2.14", "H127": "O118 0.97", "H128": "O110 0.97"}, "bonds_that_tie_it_to_the_surface_Å": {"Ti98": [1.9, 1.94]}, "ligands'_bonds_to_metal_atoms_Å": ["acnac: O129–Ti98 1.95, N135–Ti98 2.14", "acnac: O144–Ti98 1.95, N150–Ti98 2.08"], "rise_from_its_starting_place_Å": 2.82, "bader_charges_e": {"Ti98": 2.32, "O129": -1.2, "N135": -1.29, "O144": -1.21, "N150": -1.28, "sum over the ligands": -0.98}, "gap_eV": {"r²SCAN+rVV10": 2.04, "HSE06-D3(BJ)": 2.92}, "band_edges_from_the_vacuum_eV": {"r²SCAN+rVV10": {"highest_filled": -5.78, "lowest_empty": -3.74}, "HSE06-D3(BJ)": {"highest_filled": -6.24, "lowest_empty": -3.32}}, "dipole_e_Å": 0.46, "positions_Å": "Ti98 -0.84 3.67 17.45; O110 2.87 3.67 15.02; O118 1.92 -0.22 14.93; O121 -1.78 2.73 16.10; O122 0.33 4.29 16.03; H127 2.40 0.57 14.62; H128 2.39 2.88 14.73; O129 -0.16 5.26 18.38; C130 -0.42 6.50 18.12; C131 0.71 7.46 18.28; C132 -1.69 6.94 17.80; C133 -2.81 6.06 17.90; C134 -4.13 6.63 18.28; N135 -2.65 4.77 17.74; H136 1.55 7.13 17.66; H137 0.42 8.47 18.02; H138 1.06 7.44 19.32; H139 -1.88 8.00 17.73; H140 -4.97 6.07 17.85; H141 -4.21 6.58 19.38; H142 -4.22 7.67 17.98; H143 -3.49 4.22 17.91; O144 -1.64 2.51 18.80; C145 -1.51 1.25 19.06; C146 -2.70 0.61 19.69; C147 -0.35 0.54 18.79; C148 0.80 1.17 18.25; C149 2.06 0.37 18.17; N150 0.77 2.41 17.83; H151 -3.05 1.22 20.52; H152 -2.50 -0.40 20.03; H153 -3.51 0.58 18.95; H154 -0.30 -0.50 19.06; H155 1.87 -0.62 17.76; H156 2.82 0.85 17.55; H157 2.47 0.23 19.18; H158 1.65 2.72 17.43"}, {"state": "Hacnac", "formula": "C₅H₉NO", "bonded_neighbours_Å": {"H1": "N8 1.02"}, "bader_charges_e": {"H1": 0.51, "O2": -1.21, "N8": -1.28}}]}, "notes_on_the_results": {"doubts": ["Binding on this face swings with the number of layers. On the bare slab, split water is bound about 0.1 eV (8%) more strongly than the mean for six and seven layers, and NH₃ within 2% of it. The slab's highest filled level lies in its lower half, about 0.3 eV inside the upper half's gap.", "In the surface with 2 acnac on its Ti atom and 2 H on its O atoms the ligands come within 2.6 Å of their periodic images, so its energy is that of a crowded layer."]}, "run_times": ["r²SCAN+rVV10 relaxation in our DFT code, with the learned potential PET-MAD choosing the steps, 12 runs (126 to 158 atoms): 57 to 327 s each on 16 vCPUs (AMD EPYC, Intel Xeon).", "r²SCAN+rVV10 single point in our DFT code, with a search for lower electronic states, 12 runs (126 to 158 atoms): 87 to 882 s each on 16 vCPUs (AMD EPYC, Intel Xeon, Intel Xeon 6975P-C).", "search for low forms with the learned potential PET-MAD and D3(BJ), 6 runs (129 to 158 atoms): 1,821 to 6,974 s each on 16 vCPUs (AMD EPYC).", "search for low forms with the learned potential PET-MAD and D3(BJ) (126 atoms): 2,694 s on 32 vCPUs (AMD EPYC).", "rev-vdW-DF2 single point in our DFT code, with a search for lower electronic states, 3 runs (126 to 158 atoms): 41 to 232 s each on 16 vCPUs (AMD EPYC, Intel Xeon).", "RPBE single point in our DFT code, with a search for lower electronic states, 3 runs (126 to 158 atoms): 26 to 308 s each on 16 vCPUs (AMD EPYC, Intel Xeon).", "HSE06-D3(BJ) single point in our DFT code, with a search for lower electronic states (126 atoms): 19 s on one H200.", "ωB97M-V single point in our DFT code, with a search for lower electronic states, 3 runs (126 to 158 atoms): 35 to 44 s each on one H100.", "HSE06-D3(BJ) single point in our DFT code, with a search for lower electronic states, 2 runs (142 to 158 atoms): 20 to 24 s each on one H100.", "search for a molecule's low forms with the learned potential OrbMol-v2 (16 atoms): 68 s on 8 vCPUs (Intel Xeon).", "r²SCAN+rVV10 relaxation of a molecule in our DFT code, with the learned potential OrbMol-v2 choosing the steps (16 atoms): 30 s on 16 vCPUs (AMD EPYC).", "r²SCAN+rVV10 single point of a molecule in our DFT code, with a search for lower electronic states (16 atoms): 53 s on 8 vCPUs (AMD EPYC).", "rev-vdW-DF2 single point of a molecule in our DFT code, with a search for lower electronic states (16 atoms): 33 s on 8 vCPUs (AMD EPYC).", "RPBE single point of a molecule in our DFT code, with a search for lower electronic states (16 atoms): 18 s on 8 vCPUs (AMD EPYC).", "HSE06-D3(BJ) single point of a molecule in our DFT code, with a search for lower electronic states (16 atoms): 19 s on one H200.", "ωB97M-V single point of a molecule in our DFT code, with a search for lower electronic states (16 atoms): 20 s on one H200."]}